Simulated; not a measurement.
{"formula": "Li8ZrO6", "space_group": "R-3", "property": "effective masses", "method": {"name": "r²SCAN without spin–orbit coupling or phonons, as the bare bands' conductivity masses, averaged over each edge's carriers at 300 K", "program": "The DFT code and BoltzTraP2 26.3.1"}, "notes": ["A carrier's mass is the harmonic mean over directions.", "The distance to the next band is the least at one k-point, among the states within 0.1 eV of the edge.", "Coordinates of k are in the reciprocal axes of the conventional cell.", "The remaining notes are on the crystal's structure and ground state.", "The gap in r²SCAN is typically 20 to 30% too narrow, by our tests."], "caution": "Some of these results are doubtful; see the notes after them.", "values": {"electron_mass_mₑ": 3.1, "electron_masses_by_direction_mₑ": {"in the ab plane": 2.3, "along c": 11}, "electron_density_of_states_mass_mₑ": 11, "effective_density_of_conduction_states_at_300_K_per_cm3": 8.7e+20, "conduction_bottom_at": "zone-boundary point k = (0, 0.5, 1)", "distance_to_the_next_conduction_band_eV": 0.06, "hole_mass_mₑ": 3.1, "hole_masses_by_direction_mₑ": {"in the ab plane": 4.2, "along c": 2.0}, "hole_density_of_states_mass_mₑ": 4.7, "effective_density_of_valence_states_at_300_K_per_cm3": 2.5e+20, "valence_top_at": "Γ", "distance_to_the_next_valence_band_eV": 0.0}, "structure": {"cell": {"a": 5.456, "c": 15.422}, "sites": [["Li", "6c", 0, 0, 0.3447], ["Li", "18f", 0.018, 0.3735, 0.8781], ["Zr", "3a", 0, 0, 0], ["O", "18f", 0.0109, 0.3174, 0.0817]], "relaxed_in": "r²SCAN", "starting_structure": "a calculated one from the Materials Project"}, "ground_state": {"method": "r²SCAN", "program": "dft", "energy_above_hull_meV_per_atom": 0, "magnetic_order": "none"}, "notes_on_the_results": {"on_the_method": {"known_error": "We have no test on bands as narrow as its electrons' and holes', whose masses depend strongly on the functional, and whose real carriers often hop as small polarons."}}, "run_times": {"this_property": ["r²SCAN single point with band energies (15 atoms, 81 k-points, bands at 74 k-points): 7 s on 4 vCPUs (AMD EPYC).", "r²SCAN single point with band energies, 4 runs (15 atoms, 81 k-points): from 7 s (bands at 300 k-points) to 10 s (bands at 320 k-points) on 16 vCPUs, summing to 34 s.", "BoltzTraP2, band interpolation and Boltzmann transport (15 atoms, 7 bands, 602 irreducible k-points): 12 s on 4 vCPUs (AMD EPYC).", "Together these used 10 vCPU-minutes."]}}